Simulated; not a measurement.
{"formula": "CuBi", "space_group": "Pmma", "property": "optical response and colour of a metal", "method": {"name": "r²SCAN+rVV10", "program": "dft", "known_error": "In our tests on 21 metals, its reflectance near 633 nm missed the measured one by 4 percentage points in the median, but by 19 to 28 in copper, TiN and AuAl₂, and in an earlier test by 38 in VN."}, "notes": ["The spectrum is that of independent particles, without local fields or spin–orbit coupling. The free electrons' damping isn't calculated, but taken as 0.1 eV. The transitions between bands are smeared by 0.1 eV, and their lifetimes, which would smooth peaks and dips, are left out.", "A reflectance is a flat surface's at normal incidence, and the colour is that of its mirror reflection in daylight. They and ε are means over polarisations. The film is free-standing and has that mean ε, and the sunlight is AM1.5G. The sphere is far smaller than the wavelength, and a value for a range is a mean over photon energy. The dip is the lowest clear local minimum from 390 to 750 nm, and its place is only rough.", "r²SCAN+rVV10 puts the filled d bands of Cu too high, so any transitions from them begin too low, in a true metal by some tenths of an eV. Local fields would change ε most for light polarised perpendicular to its layers.", "The lowest plasmon is taken as the first energy at which ε₁ rises through zero with an ε₂ under 2, or under 5 if that zero is sharp. The strongest peak of energy loss can lie far higher. Over 8 eV ε₁ often grazes zero, so the plasmon can be many eV wide, and another zero could have counted. Its energy hasn't been tested against measurement.", "The remaining notes are on the crystal's structure and ground state.", "The measured crystal that matches it was made under high pressure, and may be only metastable at normal pressure."], "caution": "The crystal's structure or ground state is in some doubt; see the notes after the results.", "values": {"unscreened_plasma_energy_of_free_electrons_eV": 4.96, "least_unscreened_plasma_energy_over_polarisations_eV": 2.11, "polarisation_of_plasmon_and_onset": "along a", "lowest_plasmon_eV": 13.24, "interband_onset_eV": null, "reflectance_percent": {"450 nm": 58, "550 nm": 56, "633 nm": 59, "650 nm": 59}, "permittivity_at_633_nm": {"ε1": -1.6, "ε2": 19}, "dip_in_reflectance": {"wavelength_nm": 520, "reflectance_percent": 55}, "interband_ε2": {"0.5 eV": 33, "0.75 eV": 29, "1 eV": 33, "1.25 eV": 32, "1.5 eV": 29, "2 eV": 18, "3 eV": 19, "5 eV": 7.9}, "plasmonic_quality_−ε1/ε2_at_633_nm": 0.08, "colour_CIELAB": {"L*": 80, "a*": 2, "b*": -1, "C*": 2}, "sunlight_absorbed_by_an_opaque_piece_percent": 39, "daylight_through_a_10_nm_film_percent": 24, "width_of_hyperbolic_range_eV": 0.0, "absorption_of_a_small_sphere_in_water_um2_per_um3": {"400 to 700 nm": 12, "700 to 1350 nm": 3.8}, "mean_interband_ε2_from_800_to_2500_nm": 31}, "structure": {"cell": {"a": 5.12, "b": 4.217, "c": 8.024}, "sites": [["Cu", "2a", 0, 0, 0], ["Cu", "2f", 0.25, 0.5, 0.0784], ["Bi", "2e", 0.25, 0, 0.3115], ["Bi", "2f", 0.25, 0.5, 0.7459]], "relaxed_in": "r²SCAN+rVV10", "starting_structure": "a measured one from the Crystallography Open Database"}, "ground_state": {"method": "r²SCAN+rVV10", "program": "dft", "energy_above_hull_meV_per_atom": 78, "magnetic_order": "none"}, "notes_on_the_results": {"notes": ["The free electrons' plasma energy is 4.96 eV (6.3 along a, 5.5 along b and 2.1 along c). The plasmon is given for light polarised along a, where the crystal conducts best. With the transitions between bands, the lowest plasmon lies at 13.24 eV, where that polarisation's ε₁ rises through zero and ε₂, with the free electrons' part, is 0.77.", "For light polarised along a, the ε₂ of the transitions between bands is already over 1 at 0.3 eV, the lowest energy that is looked at, so no onset is given. A clear window, in which it stays under 1 just above the plasmon, is looked for only where the plasmon lies under 5 eV.", "At 633 nm, by axis, ε is −14 + 23i along a, −7.6 + 18i along b and 17 + 15i along c. Depending on the polarisation, it reflects 69% along a, 62% along b and 45% along c, a contrast of 23 points by the unrounded values.", "The absorption of a small sphere of it in water has no strong, clear peak between 0.5 and 5 eV, but rises to 68 μm² per μm³ by 5 eV. The sphere's plasmon needs ε₁ near −3.5 and a small ε₂.", "From 0.43 eV to 3.11 eV, ε₁ is negative for one polarisation and positive for another. But to count as hyperbolic it has to be larger in size than ε₂ in both, and no such range is 0.05 eV wide. Within that stretch it comes nearest at 0.80 eV, where ε is −30 + 42i along a, −24 + 40i along b and 12 + 18i along c.", "The remaining notes are on the crystal's structure and ground state.", "Learned potentials relaxed some other structures of this formula and put them higher, and DFT didn't calculate them, so one may still be lower."]}, "run_times": {"this_property": ["r²SCAN+rVV10 single point with independent-particle optics (8 atoms, 336 k-points, 50 empty bands): 29 min on 4 vCPUs (AMD EPYC)."]}}